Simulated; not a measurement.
{"formula": "BaAu2Ga3", "space_group": "P6/mmm", "property": "Bader charges", "method": {"name": "r²SCAN, with Bader's analysis of the density", "program": "our DFT code", "known_error": "In our tests on over 100 crystals, our DFT code's and VASP's mean charges of an element differed by 0.01 e in the median, and by about 0.3 e at most, in perchlorates, where our DFT code's match a calculation with all the electrons."}, "notes": ["A Bader charge is not an oxidation state: in a salt it's usually smaller, and in an alloy it also counts how the atoms share the space.", "Our own script averages the atoms' charges, and gives any maximum of the density on a bond between two like atoms of a non-metal or metalloid to those atoms.", "Electrons between the atoms, as in an electride, count as an atom's unless the density has a maximum there.", "The values leave out spin–orbit coupling."], "values": {"mean_charges_e": {"Ba": 1.25, "Au": -0.82, "Ga": 0.13}, "mean_basin_volumes_Å3": {"Ba": 25.4, "Au": 23.5, "Ga": 18.7}}, "structure": {"cell": {"a": 5.828, "c": 4.368}, "sites": [["Ba", "1a", 0, 0, 0], ["Au", "2c", "1/3", "2/3", 0], ["Ga", "3g", 0.5, 0, 0.5]], "relaxed_in": "r²SCAN", "starting_structure": "a calculated one from the Alexandria database"}, "ground_state": {"method": "r²SCAN", "program": "our DFT code", "energy_above_hull_meV_per_atom": 100, "magnetic_order": "none"}, "run_times": {"this_property": ["Our DFT code, r²SCAN single point with Bader charges (6 atoms, 972 k-points): 35 s on 4 vCPUs (Intel Xeon)."]}}